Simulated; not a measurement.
{"formula": "GdScO3", "space_group": "Pnma", "property": "the gap and the moments in a hybrid functional", "method": {"name": "a hybrid functional, starting from the crystal as relaxed in r²SCAN", "program": "dft", "settings": {"hybrid": "r2SCAN0"}, "run_in": "r²SCAN0", "as_run": ["The DFT code calculated the crystal as relaxed in r²SCAN, with no atom moved and in its magnetic order, in r²SCAN0, which has 25% exact exchange at every range, with the rest of exchange and correlation from r²SCAN."], "in_general": "Bands and any moments are made self-consistent in the hybrid from the ground state's magnetic order, with atoms held and without spin–orbit coupling. The less a crystal screens, the more exact exchange it needs. In our tests against 125 nonmagnetic solids' measured gaps, HSE06 was mostly nearer where PBE0 gave under 5 eV, which averaged 0.5 too wide. PBE0 was nearer above. Beyond 6.5 eV both fell short. The DFT code gives the levels and the moments, and our own scripts find the band edges among them."}, "notes": ["The DFT code calculated the crystal as relaxed in r²SCAN, with no atom moved and in its magnetic order, in r²SCAN0, which has 25% exact exchange at every range, with the rest of exchange and correlation from r²SCAN."], "values": {"band_gap_by_r²SCAN0_in_eV": 7.37}, "structure": {"cell": {"a": 5.75, "b": 7.944, "c": 5.479}, "sites": [["Gd", "4c", 0.0609, 0.25, 0.4819], ["Sc", "4a", 0, 0, 0], ["O", "4c", 0.4498, 0.25, 0.6221], ["O", "8d", 0.1953, 0.5638, 0.6929]], "relaxed_in": "r²SCAN", "starting_structure": "a measured one from the Crystallography Open Database"}, "notes_on_the_results": {"notes": ["Band gap (r²SCAN0): 7.37 eV, direct, at Γ. r²SCAN's own gap is 4.62 eV, and direct.", "Moments in r²SCAN0: Gd 6.89 (6.85 before) μB, with a net moment of 0.00 μB per formula unit."]}, "run_times": {"this_calculation": ["r²SCAN0 single point with band energies (20 atoms, 24 k-points, bands at 5 k-points, spin-polarised): 2.4 min on 16 vCPUs (AMD EPYC)."]}}